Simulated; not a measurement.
{"formula": "KY(TeO3)2", "space_group": "Pnma", "property": "orbital make-up of the electronic states", "method": {"name": "r²SCAN, with Löwdin's projections of the states", "program": "our DFT code", "known_error": "In our tests on 61 crystals, our DFT code and VASP agreed within 0.05 eV on a centre and 1 point on a share nine times in ten, but another choice of orbitals often changes a share by 10 to 60% of itself, and typically moves a centre by 0.1 eV, or by 0.3 for an early metal's d and 0.7 for a metal's p."}, "notes": ["Our DFT code projects the states on free atoms' orbitals, made orthogonal by Löwdin's method, and our own script averages over energy, so counts and shares are approximate.", "A shell's centre is the mean energy of the middle 80% of its filled states, over all its element's atoms, and its marks are the means around their 10% and 90% points. Its count includes its share of the bonds, so a formally empty shell has one too.", "What a shell has below the lowest energy that is counted, as in the 2s bands of N, O and F, is left out, so its count can be short.", "Energies are from the valence-band top, and states are counted down to −12 eV, or −17 for K 3p and Te 5s. A shell may have gaps between its marks, so its centre is a mean and needn't be a level. Weight in a distant band can pull a mark far out, and the centre too.", "The shares of the highest filled and the lowest empty state are means over any states that are degenerate with them. Those within 0.3 eV can differ, since a flatter band nearby can outweigh that state.", "The rest of the states lies in shells that aren't named, such as most elements' outer s, or in no orbital, as between the atoms. Most metals' empty p shells aren't projected on, so their neighbours' counts and shares take in part of that weight.", "The d shell of Y is wide enough to take in part of the neighbours' states, so its weight in the filled states can be too high.", "These states are calculated without spin–orbit coupling, which would split Te 5p.", "The remaining notes are on the crystal's structure and ground state.", "The gap in r²SCAN is typically 20 to 30% too narrow, by our tests."], "values": {"filled_shells": {"K 3p": {"electrons_per_atom": 6.0, "centre_eV": -11.73, "lower_mark_eV": -11.8, "upper_mark_eV": -11.7}, "Y 4d": {"electrons_per_atom": 1.2, "centre_eV": -3.03, "lower_mark_eV": -5.9, "upper_mark_eV": -1.3}, "Te 5s": {"electrons_per_atom": 1.3, "centre_eV": -8.06, "lower_mark_eV": -9.4, "upper_mark_eV": -0.9}, "Te 5p": {"electrons_per_atom": 2.0, "centre_eV": -4.07, "lower_mark_eV": -5.2, "upper_mark_eV": -1.4}, "O 2p": {"electrons_per_atom": 5.0, "centre_eV": -2.31, "lower_mark_eV": -5.0, "upper_mark_eV": -0.9}}, "shares_within_0.3_eV_of_the_valence_band_top_percent": {"O 2p": 73, "Te 5s": 12, "Te 5p": 11, "Y 4d": 1, "the rest": 3}, "shares_within_0.3_eV_of_the_conduction_band_bottom_percent": {"Te 5p": 53, "O 2p": 26, "Y 4d": 3, "the rest": 18}, "shares_of_the_highest_filled_state_percent": {"O 2p": 73, "Te 5s": 12, "Te 5p": 11, "the rest": 3}, "shares_of_the_lowest_empty_state_percent": {"Te 5p": 53, "O 2p": 27, "Y 4d": 4, "the rest": 17}}, "structure": {"cell": {"a": 13.617, "b": 6.013, "c": 8.601}, "sites": [["K", "4c", 0.1277, 0.25, 0.002], ["Y", "4c", 0.4086, 0.25, 0.7882], ["Te", "4c", 0.1975, 0.25, 0.5055], ["Te", "4c", 0.4205, 0.25, 0.2205], ["O", "4c", 0.3318, 0.25, 0.5534], ["O", "4c", 0.4791, 0.25, 0.0242], ["O", "8d", 0.0099, 0.5135, 0.8065], ["O", "8d", 0.2012, 0.0106, 0.368]], "relaxed_in": "r²SCAN", "starting_structure": "a measured one from the Crystallography Open Database"}, "ground_state": {"method": "r²SCAN", "program": "our DFT code", "energy_above_hull_meV_per_atom": 0, "magnetic_order": "none"}, "notes_on_the_results": {"notes": ["The highest energy at which K 3p holds most of the states is −11.65 eV, and the next band begins 2.15 eV above that."]}, "run_times": {"this_property": ["Our DFT code, r²SCAN single point with density of states (40 atoms, 36 k-points, 252-point k-mesh for the density of states): 98 s on 16 vCPUs (AMD EPYC)."]}}